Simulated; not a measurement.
{"formula": "Na2(NH3)3BC3N3", "space_group": "Cmc2_1", "property": "electric field gradients and quadrupole couplings", "method": {"name": "r²SCAN+rVV10", "program": "dft", "known_error": "In our tests on 74 crystals, 83 quadrupole couplings of various elements lay typically 10% from the measured ones, and within 25% four times in five, though small ones can be far off."}, "notes": ["The gradients are for atoms at rest. Vzz is the tensor's principal value of largest size. A coupling is the size of eQVzz/h, for the isotope's tabulated quadrupole moment Q (Stone, IAEA, INDC(NDS)-0833, 2021). A site's number counts its element's sites in the structure's order.", "Our tests had no ²H, and no ¹⁴N in a molecule. Where water or a CH₃, NH₃ or NH₄ group turns, a measured coupling is an average, and can be far smaller.", "The remaining notes are on the crystal's structure and ground state.", "The gap in r²SCAN+rVV10 is typically 20 to 30% too narrow, by our tests."], "caution": "Some of these results are doubtful; see the notes after them.", "values": {"sites": {"Na1": {"Vzz_1e21_V_per_m2": 0.73, "asymmetry": 0.13, "isotope": "23Na", "quadrupole_coupling_size_MHz": 1.85, "highest_NQR_line_MHz": 0.926}, "Na2": {"Vzz_1e21_V_per_m2": -1.37, "asymmetry": 0.12, "isotope": "23Na", "quadrupole_coupling_size_MHz": 3.45, "highest_NQR_line_MHz": 1.73}, "B": {"Vzz_1e21_V_per_m2": -0.93, "asymmetry": 0.08, "Vzz_axis": "at 83° to its shortest bond (to C)", "isotope": "11B", "quadrupole_coupling_size_MHz": 0.913, "highest_NQR_line_MHz": 0.457}, "C1": {"Vzz_1e21_V_per_m2": -5.11, "asymmetry": 0.13}, "C2": {"Vzz_1e21_V_per_m2": -5.35, "asymmetry": 0.24}, "N1": {"Vzz_1e21_V_per_m2": 6.33, "asymmetry": 1.0, "isotope": "14N", "quadrupole_coupling_size_MHz": 3.13, "highest_NQR_line_MHz": 3.13}, "N2": {"Vzz_1e21_V_per_m2": -8.01, "asymmetry": 0.03, "isotope": "14N", "quadrupole_coupling_size_MHz": 3.96, "highest_NQR_line_MHz": 3.0}, "N3": {"Vzz_1e21_V_per_m2": -6.24, "asymmetry": 0.98, "isotope": "14N", "quadrupole_coupling_size_MHz": 3.08, "highest_NQR_line_MHz": 3.07}, "N4": {"Vzz_1e21_V_per_m2": -7.18, "asymmetry": 0.09, "isotope": "14N", "quadrupole_coupling_size_MHz": 3.55, "highest_NQR_line_MHz": 2.74}, "H1": {"Vzz_1e21_V_per_m2": 3.69, "asymmetry": 0.11, "isotope": "2H", "quadrupole_coupling_size_MHz": 0.255, "highest_NQR_line_MHz": 0.198}, "H2": {"Vzz_1e21_V_per_m2": 3.65, "asymmetry": 0.11, "isotope": "2H", "quadrupole_coupling_size_MHz": 0.253, "highest_NQR_line_MHz": 0.196}, "H3": {"Vzz_1e21_V_per_m2": 3.49, "asymmetry": 0.11, "isotope": "2H", "quadrupole_coupling_size_MHz": 0.241, "highest_NQR_line_MHz": 0.187}, "H4": {"Vzz_1e21_V_per_m2": 3.6, "asymmetry": 0.1, "isotope": "2H", "quadrupole_coupling_size_MHz": 0.249, "highest_NQR_line_MHz": 0.192}, "H5": {"Vzz_1e21_V_per_m2": 3.52, "asymmetry": 0.11, "isotope": "2H", "quadrupole_coupling_size_MHz": 0.244, "highest_NQR_line_MHz": 0.189}}}, "structure": {"cell": {"a": 7.863, "b": 10.366, "c": 11.376}, "sites": [["Na", "4a", 0, 0.0269, 0], ["Na", "4a", 0, 0.141, 0.2399], ["B", "4a", 0, 0.2832, 0.8386], ["C", "4a", 0, 0.1703, 0.756], ["C", "8b", 0.1623, 0.3484, 0.8742], ["N", "4a", 0, 0.085, 0.6882], ["N", "4a", 0, 0.373, 0.2126], ["N", "8b", 0.2127, 0.0979, 0.4028], ["N", "8b", 0.2577, 0.1444, 0.0835], ["H", "4a", 0, 0.3773, 0.1233], ["H", "8b", 0.1036, 0.4233, 0.2402], ["H", "8b", 0.163, 0.3612, 0.6543], ["H", "8b", 0.1942, 0.4195, 0.5242], ["H", "8b", 0.2193, 0.267, 0.5482]], "relaxed_in": "r²SCAN+rVV10", "starting_structure": "a calculated one from the Materials Cloud three-dimensional crystals database, as copied in the data set Massive Atomic Diversity"}, "ground_state": {"method": "r²SCAN+rVV10", "program": "dft", "energy_above_hull_meV_per_atom": 179, "magnetic_order": "none"}, "notes_on_the_results": {"notes": ["Among the atoms of B, Vzz lies along 2 different directions.", "By Löwdin's projections, B's p orbital along the axis of Vzz holds 1.13 electrons, and the two across it 0.83 each on average. These counts move charge from anions to cations, so they compare only between sites with like neighbours, and to about 0.03 electron. In our tests such counts followed large changes of a gradient, but not always those of about 10%.", "Where the asymmetry is near 1, Vzz's sign and axis say little."]}, "run_times": {"this_property": ["r²SCAN+rVV10 single point with electric field gradients (42 atoms, 96 k-points): 18 s on 16 vCPUs (AMD EPYC).", "r²SCAN+rVV10 single point (42 atoms, 96 k-points): 29 s on 16 vCPUs (AMD EPYC).", "Together these used 13 vCPU-minutes."]}}